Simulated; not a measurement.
{"formula": "Ag7Zn5In", "space_group": "Imm2", "property": "optical response and colour of a metal", "method": {"name": "r²SCAN", "program": "dft", "known_error": "In our tests on 21 metals, its reflectance near 633 nm missed the measured one by 4 percentage points in the median, but by 19 to 28 in copper, TiN and AuAl₂, and in an earlier test by 38 in VN."}, "notes": ["The spectrum is that of independent particles, without local fields or spin–orbit coupling. The free electrons' damping isn't calculated, but taken as 0.1 eV. The transitions between bands are smeared by 0.1 eV, and their lifetimes, which would smooth peaks and dips, are left out.", "A reflectance is a flat surface's at normal incidence, and the colour is that of its mirror reflection in daylight. They and ε are means over polarisations. The film is free-standing and has that mean ε, and the sunlight is AM1.5G. The sphere is far smaller than the wavelength, and a value for a range is a mean over photon energy.", "r²SCAN puts the filled d bands of Ag too high, so any transitions from them begin too low, in a true metal by some tenths of an eV.", "The lowest plasmon is taken as the first energy at which ε₁ rises through zero with an ε₂ under 2, or under 5 if that zero is sharp. The strongest peak of energy loss can lie far higher. Over 8 eV ε₁ often grazes zero, so the plasmon can be many eV wide, and another zero could have counted. Its energy hasn't been tested against measurement."], "values": {"unscreened_plasma_energy_of_free_electrons_eV": 5.83, "least_unscreened_plasma_energy_over_polarisations_eV": 5.68, "polarisation_of_plasmon_and_onset": "none, as they are those of the mean ε", "lowest_plasmon_eV": 8.39, "interband_onset_eV": null, "reflectance_percent": {"450 nm": 78, "550 nm": 78, "633 nm": 79, "650 nm": 79}, "permittivity_at_633_nm": {"ε1": -25, "ε2": 21}, "interband_ε2": {"0.5 eV": 105, "0.75 eV": 67, "1 eV": 58, "1.25 eV": 46, "1.5 eV": 40, "2 eV": 20, "3 eV": 6.5, "5 eV": 3.0}, "plasmonic_quality_−ε1/ε2_at_633_nm": 1.2, "colour_CIELAB": {"L*": 91, "a*": 0, "b*": 1, "C*": 1}, "sunlight_absorbed_by_an_opaque_piece_percent": 21, "daylight_through_a_10_nm_film_percent": 19, "width_of_hyperbolic_range_eV": 0.0, "absorption_of_a_small_sphere_in_water_um2_per_um3": {"400 to 700 nm": 10, "700 to 1350 nm": 2.5}, "mean_interband_ε2_from_800_to_2500_nm": 59}, "structure": {"cell": {"a": 5.169, "b": 9.063, "c": 9.317}, "sites": [["Ag", "2a", 0, 0, 0], ["Ag", "2a", 0, 0, 0.2975], ["Ag", "2b", 0, 0.5, 0.3753], ["Ag", "4d", 0, 0.3034, 0.1431], ["Ag", "4d", 0, 0.3437, 0.648], ["Zn", "2b", 0, 0.5, 0.9123], ["Zn", "8e", 0.2493, 0.2461, 0.3965], ["In", "2a", 0, 0, 0.6433]], "relaxed_in": "r²SCAN", "starting_structure": "a calculated one from the Alexandria database"}, "ground_state": {"method": "r²SCAN", "program": "dft", "energy_above_hull_meV_per_atom": 41, "magnetic_order": "none"}, "notes_on_the_results": {"notes": ["The free electrons' plasma energy is 5.83 eV (5.7 along a, 6.1 along b and 5.7 along c). With the transitions between bands, the lowest plasmon lies at 8.39 eV, where the mean ε₁ rises through zero and ε₂, with the free electrons' part, is 1.7.", "The mean ε₂ of the transitions between bands is already over 1 at 0.3 eV, the lowest energy that is looked at, so no onset is given. A clear window, in which it stays under 1 just above the plasmon, is looked for only where the plasmon lies under 5 eV.", "At 633 nm, depending on the polarisation, it reflects 81% along a, 76% along b and 80% along c, a contrast of 5 points.", "The absorption of a small sphere of it in water has no strong, clear peak between 0.5 and 5 eV, but rises to 149 μm² per μm³ by 5 eV. The sphere's plasmon needs ε₁ near −3.5 and a small ε₂."]}, "run_times": {"this_property": ["r²SCAN single point with independent-particle optics (13 atoms, 320 k-points, 80-point k-mesh for the optics, 170 bands, k·p interpolation between the k-points): 90 s on 4 vCPUs (AMD EPYC)."]}}